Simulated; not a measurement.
{"formula": "EuSnBr4", "space_group": "R-3m", "property": "Mössbauer parameters", "of": {"nucleus": "151Eu"}, "method": {"name": "r²SCAN+rVV10", "program": "dft", "known_error": "In our tests its isomer shifts missed 26 measured ones by 1.3 mm/s on average, of a range of 14."}, "notes": ["The parameters are for atoms at rest. Velocities are for the γ ray of 21.54 keV. The coupling is eQVzz, for the ground level's tabulated quadrupole moment Q of +903 mb (Stone, IAEA, INDC(NDS)-0833, 2021).", "The isomer shift is against EuF₃, from the density at the nucleus by a straight line that is fitted to the measured shifts of 26 sites. It spreads the shifts of Eu(II) about half as widely again as they are measured. For Eu(III) it has held only in oxides and a fluoride. Beside Cl and Br, r²SCAN left that ion partly divalent, and its shift 4 mm/s too low. We haven't compared this nucleus's calculated couplings with measured ones.", "Spin–orbit coupling is left out, which can move the gradients at and beside Eu and Sn. In our tests it moved some heavy elements' by next to nothing, and Bi's in Bi₂Se₃ by over half.", "The gradients are those of the magnetic state, whose order, uneven filling of the orbitals or slight distortion can give a site a gradient or an asymmetry that the structure's symmetry forbids.", "In a metal, Eu that is really trivalent or of intermediate valence can come out too nearly divalent, with a shift that is several mm/s too low.", "The remaining notes are on the crystal's structure and ground state.", "r²SCAN can make the volume of a compound of divalent Eu 5% too small."], "caution": "The crystal's structure or ground state is in some doubt; see the notes after the results.", "structure": {"cell": {"a": 4.389, "c": 74.57}, "sites": [["Eu", "6c", 0, 0, 0.0835], ["Sn", "3a", 0, 0, 0], ["Sn", "3b", 0, 0, 0.5], ["Br", "6c", 0, 0, 0.1883], ["Br", "6c", 0, 0, 0.2715], ["Br", "6c", 0, 0, 0.355], ["Br", "6c", 0, 0, 0.4385]], "relaxed_in": "r²SCAN+rVV10", "starting_structure": "a calculated one, made by putting other elements into a structure from the Materials Project or the Crystallography Open Database and relaxing it with the learned potential PET-OMat"}, "values": {"sites": {"Eu": {"isomer_shift_mm_per_s": -13.2, "quadrupole_coupling_mm_per_s": 4.9, "Vzz_1e21_V_per_m2": 3.9, "asymmetry": 0, "Vzz_axis": "along c"}}}, "ground_state": {"method": "r²SCAN+rVV10", "program": "dft", "energy_above_hull_meV_per_atom": 60, "magnetic_order": "ferromagnetic", "kind_of_order_is_decided_in_this_method": false}, "notes_on_the_results": {"notes": ["No hyperfine field is given, since in our tests at Eu and Gd its contact part was 3 to 8 times the whole measured field.", "The remaining notes are on the crystal's structure and ground state.", "Another structure of this formula, one from Alexandria in space group P2/m, lies 5 meV per atom below the crystal.", "The magnetic order is undecided, since the lowest states are too close to rank with confidence.", "r²SCAN puts europium's filled 4f states too high, which often closes a gap, and then makes its magnetic order unreliable. In that functional the crystal's electrons nearly fill whole bands, so the real one may well be a semiconductor.", "Spin–orbit coupling takes the ground state's density of states at the Fermi level from 0.17 to 0.83 per eV per atom. So large a change may come from a sharp peak, and is then unreliable.", "r²SCAN+rVV10 can choose the wrong magnetic order in a metal."]}, "run_times": {"this_property": ["r²SCAN+rVV10 single point with electric field gradients, 2 runs (12 atoms, spin-polarised): 50 s (242 k-points) and 60 s (529 k-points) on 16 vCPUs."]}}